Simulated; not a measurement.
{"formula": "NaInTe2", "space_group": "I4/mcm", "property": "an insulator's quasiparticle gap, as photoemission measures it", "method": {"name": "a repeat of G₀W₀, starting from the crystal as relaxed in r²SCAN+rVV10", "program": "VASP 6.6.1", "settings": {"start": "r²SCAN"}, "as_run": ["G₀W₀ was repeated only on a coarser k-mesh and with the smaller bases, with no estimate of the repeat's own error. The corrections for finer meshes and for the largest basis are our DFT code's in both results, and are unchecked."], "by_quantity": ["band gap, least direct gap: G₀W₀ from r²SCAN"], "the_first_calculation_in_general": "One step of many-body perturbation theory corrects a starting functional's band edges for screened exchange and correlation. Excitons, phonons and spin–orbit coupling, which usually lower absorption edges, are left out. Started from r²SCAN it averaged 0.1 eV above 24 simple solids' measured gaps, and started from HSE06 0.3, scattering by 0.2. From r²SCAN, shallow filled d levels left gaps too narrow, by 1.4 eV in CuCl and 0.5 in ZnO, probably partly because our basis is incomplete. Our DFT code calculates the quasiparticle levels. Our own scripts extrapolate them in plane waves and k-points, interpolate the corrections onto the crystal's denser bands, and for heavy atoms may estimate spin–orbit coupling from its effect in r²SCAN."}, "caution": "Some of these results are doubtful; see the notes after them.", "structure": {"cell": {"a": 8.279, "c": 7.198}, "sites": [["Na", "4a", 0, 0, 0.25], ["In", "4b", 0, 0.5, 0.25], ["Te", "8h", 0.1855, 0.6855, 0]], "relaxed_in": "r²SCAN+rVV10", "starting_structure": "a measured one from the Crystallography Open Database"}, "values": {"band_gap_by_G₀W₀_from_r²SCAN_in_eV": 1.68, "least_direct_gap_by_G₀W₀_from_r²SCAN_in_eV": 1.88, "excess_of_the_least_direct_gap_over_the_band_gap_by_G₀W₀_from_r²SCAN_in_eV": 0.2}, "notes_on_the_results": {"notes": ["VASP repeated G₀W₀ from r²SCAN on the ground state's structure, with its own PAW files, on 4 k-points. A band edge lies off that mesh, so the two codes are taken to differ there as they do on it. VASP also repeated the runs that extrapolate the basis, up to a cutoff of 165 eV in the screening, on a coarse mesh. The corrections for finer meshes and higher cutoffs are our DFT code's.", "Band gap by G₀W₀: 1.68 eV with VASP's runs in place of those of our DFT code, against 1.68 from our DFT code alone. The least direct gap is 1.88 eV, against 1.88.", "G₀W₀ was repeated only on a coarser k-mesh and with the smaller bases, with no estimate of the repeat's own error. The corrections for finer meshes and for the largest basis are our DFT code's in both results, and are unchecked."]}, "run_times": {"this_calculation": ["VASP, G₀W₀@r²SCAN quasiparticle energies with their ground state, 3 runs (8 atoms, 4 k-points): from 8.8 min (688 bands, 105 eV screening cutoff) to 15 min (1,264 bands, 165 eV screening cutoff) on 16 vCPUs (AMD EPYC), summing to 33 min."]}}